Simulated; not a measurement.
{"formula": "SrPtAl", "space_group": "P2_13", "property": "relaxed structure and formation energy", "method": {"name": "r²SCAN", "program": "our DFT code", "known_error": "On alloys and other crystals with few anions or none in our tests, it missed measured formation enthalpies by 0.05 eV per atom and volumes by 1.5% on average. Its competing phases and elements may have used any of our builds. Put on one zero, their energies agreed within 0.13 meV per atom in nine of ten, but about one magnetic run in fifty ended in another state."}, "notes": ["A learned potential took the relaxation's first steps, and DFT finished it. No distortion of lower symmetry was looked for, except any that an order of spins or orbitals brings, so the crystal may be unstable against one.", "The values with spin–orbit coupling rest on a further run, with no atom moved. All the others leave it out. In our tests on six compounds, our DFT code and VASP differed by 0.01 eV per atom on average in the coupling's effect on the formation energy.", "The hull is built from a list of measured and predicted phases of these elements, in the same method. Most of those were relaxed by a learned potential and then loosely by DFT, which in a few left the potential's cell as it was.", "In our tests the cohesive energies of 22 transition metals missed by 0.4 eV per atom on average, and a compound carries its elements' errors in proportion.", "The states at the Fermi level are averaged over about 0.1 eV.", "The formation energy is relative to fcc Sr (ferromagnetic in r²SCAN, unlike the real metal; the moments lower that metal by about 8 meV per Sr atom), fcc Pt and fcc Al."], "structure": {"cell": {"a": 6.716}, "sites": [["Sr", "4a", 0.0937, 0.0937, 0.0937], ["Pt", "4a", 0.8265, 0.8265, 0.8265], ["Al", "4a", 0.4016, 0.4016, 0.4016]], "relaxed_in": "r²SCAN", "before_relaxation": {"source": "a guess, made by putting other elements into another crystal's structure, and relaxing or resizing it with learned potentials", "space_group": "P2_13", "cell": {"a": 6.722}, "sites": [["Sr", "4a", 0.0944, 0.0944, 0.0944], ["Pt", "4a", 0.8282, 0.8282, 0.8282], ["Al", "4a", 0.4023, 0.4023, 0.4023]]}}, "values": {"formation_energy_eV_per_atom": -0.945, "energy_above_hull_meV_per_atom": 0, "cohesive_energy_eV_per_atom": 4.63, "band_gap_eV": 0.0, "states_at_fermi_level_per_eV_per_atom": 0.41, "unenhanced_sommerfeld_coefficient_mJ_per_K2_per_mol_of_atoms": 0.96, "density_g_per_cm3": 6.79, "volume_Å3_per_atom": 25.25, "magnetic_order": "none", "formation_energy_with_spin_orbit_eV_per_atom": -0.922, "band_gap_with_spin_orbit_eV": 0.0, "states_at_fermi_level_with_spin_orbit_per_eV_per_atom": 0.42, "dimensions_of_bonding": 3, "is_polar": false, "nearest_neighbours_Å": {"Pt–Al": 2.44, "Sr–Pt": 3.11}, "neighbours": {"Sr": "4 Pt (1 at 3.11 and 3 at 3.27 Å) and 7 Al (3 at 3.57, 1 at 3.58 and 3 at 3.63 Å)", "Pt": "3 Al at 2.44 Å and 4 Sr (1 at 3.11 and 3 at 3.27 Å)", "Al": "3 Pt at 2.44 Å and 7 Sr (3 at 3.57, 1 at 3.58 and 3 at 3.63 Å)"}, "lowest_mixture_of_other_formulas": [{"formula": "Sr3Pt3Al2", "space_group": "Pnma", "share_of_atoms": 0.667, "formation_energy_eV_per_atom": -0.96, "structure_is_by_analogy": true}, {"formula": "SrPtAl2", "space_group": "Cmcm", "share_of_atoms": 0.333, "formation_energy_eV_per_atom": -0.888, "structure_is_by_analogy": true}], "energy_above_that_mixture_meV_per_atom": -9}, "notes_on_the_results": {"notes": ["Another structure of this formula, one from Alexandria in space group P4/nmm, lies 3 meV per atom below the crystal, which counts as a tie, and its volume is about 7% smaller.", "The relaxed crystal is itself among the listed phases, one built by analogy with a form of SrPtGa.", "No lower state came from starting with parallel spins."]}, "run_times": {"relaxation_and_ground_state": ["The learned potential PET-MAD, first guess at the structure, which DFT may not use (12 atoms): 10 s on 4 vCPUs (AMD EPYC).", "Our DFT code, r²SCAN single point, 5 runs (12 atoms): from 15 s (108 k-points, light settings) to 37 s (432 k-points) on 4 vCPUs (Intel Xeon), summing to 2.1 min.", "Our DFT code, r²SCAN relaxation (12 atoms, 128 k-points, 3 steps): 9 s on 16 vCPUs (Intel Xeon).", "Our DFT code, r²SCAN single point with band energies (12 atoms, 250 k-points, bands at 58 k-points): 18 s on 16 vCPUs (Intel Xeon).", "Our DFT code, r²SCAN single point with density of states (12 atoms, 54 k-points, 432-point k-mesh for the density of states): 26 s on 4 vCPUs (Intel Xeon).", "Our DFT code, r²SCAN+SOC single point with density of states (12 atoms, 54 k-points, 432-point k-mesh for the density of states): 25 s on 16 vCPUs (Intel Xeon).", "Together these used 25 vCPU-minutes."]}}